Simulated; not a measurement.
{"formula": "La3In2Ga3O12", "space_group": "Ia-3d", "property": "band gap", "method": {"name": "HSE06, without phonons or spin–orbit coupling, but for the values that name the coupling", "program": "dft", "known_error": "In our tests on crystals other than halides to which it gave 4 to 6 eV, HSE06 missed 14 measured band gaps by 0.4 eV on average, nearly always too narrow, and 28 edges of absorption by as much, either way."}, "structure": {"cell": {"a": 12.964}, "sites": [["La", "24c", 0.125, 0, 0.25], ["In", "16a", 0, 0, 0], ["Ga", "24d", 0.375, 0, 0.25], ["O", "96h", 0.0319, 0.0552, 0.6552]], "relaxed_in": "r²SCAN", "starting_structure": "a calculated one from the Materials Project"}, "values": {"band_gap_eV": 4.55, "gap_type": "direct", "valence_top_at": "Γ", "conduction_bottom_at": "Γ", "least_direct_gap_eV": 4.55, "band_gap_with_spin_orbit_eV": 4.54}, "ground_state": {"method": "r²SCAN", "program": "dft", "energy_above_hull_meV_per_atom": 0, "band_gap_eV": 3.48, "magnetic_order": "none"}, "notes_on_the_results": {"notes": ["The gap with spin–orbit coupling is HSE06's, less the 0.01 eV that the coupling takes from the gap in r²SCAN on this structure."]}, "run_times": {"this_property": ["HSE06 single point (80 atoms, 2×2×2 k-mesh): 68 s on 32 vCPUs (Intel Xeon).", "r²SCAN+SOC single point with band energies (80 atoms, 2×2×2 k-mesh, with a search for the band edges over many further k-points): 67 s on 16 vCPUs (AMD EPYC).", "Together these used 54 vCPU-minutes.", "Of these, the runs added for a study of the band edges with spin–orbit coupling (methods run: r²SCAN+SOC) used 18 vCPU-minutes.", "A calculation may also rest on runs that weren't added for it."]}}